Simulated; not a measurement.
{"formula": "HgCdTe2", "space_group": "R3m", "property": "quasiparticle band gap", "method": {"name": "G₀W₀ from HSE06, without phonons or spin–orbit coupling", "program": "dft", "known_error": "In our tests on six crystals whose gaps in r²SCAN are too narrow to start from, G₀W₀ from HSE06 without spin–orbit coupling was 0.1 to 0.5 eV wider than the measured gap."}, "notes": ["Spin–orbit coupling on Hg and Te can narrow the gap by tenths of an eV or more where their p or d states form a band edge, above all a degenerate one.", "The DFT code gives the quasiparticle levels, and our own scripts extrapolate them in plane waves and k-points and interpolate them onto a denser mesh of k-points."], "structure": {"cell": {"a": 4.615, "c": 22.558}, "sites": [["Hg", "3a", 0, 0, 0], ["Cd", "3a", 0, 0, 0.4997], ["Te", "3a", 0, 0, 0.1255], ["Te", "3a", 0, 0, 0.6249]], "relaxed_in": "r²SCAN+rVV10", "starting_structure": "a calculated one from the Materials Project"}, "values": {"band_gap_eV": 0.79, "gap_type": "direct", "valence_top_at": "Γ", "conduction_bottom_at": "Γ", "least_direct_gap_eV": 0.79, "numerical_error_eV": 0.07, "quasiparticle_weight_at_valence_top": 0.76, "quasiparticle_weight_at_conduction_bottom": 0.78, "gap_between_the_same_states_in_HSE06_eV": 0.58, "gap_between_the_same_states_with_bare_exchange_eV": 4.9, "band_gap_with_spin_orbit_eV": null}, "ground_state": {"method": "r²SCAN+rVV10", "program": "dft", "energy_above_hull_meV_per_atom": 4, "band_gap_eV": 0.17, "band_gap_with_spin_orbit_eV": 0.0, "magnetic_order": "none"}, "notes_on_the_results": {"notes": ["On 256 k-points, with the screening and the empty bands cut off at 100 eV, G₀W₀'s gap is an unconverged 0.71 eV. Extrapolating the mesh, from 128 and 256 points, changes that by +0.05 eV. Extrapolating the basis, by runs with harder PAW files and cutoffs of up to 260 eV on a coarser mesh, and by a remainder that is fitted to higher cutoffs in small cells, changes it by +0.02 eV. The numerical error is about ±0.07 eV, mostly from the basis.", "The gap with spin–orbit coupling isn't given as a value. The coupling leaves r²SCAN with little or no gap. Adding its shifts all the same would leave 0.59 eV, which may be far out."]}, "run_times": {"this_property": ["G₀W₀@HSE06 quasiparticle energies with their ground state, 2 runs (4 atoms, 351 bands, 100 eV screening cutoff): 11 s (4 k-points) and 62 s (49 k-points) on 4 vCPUs (AMD EPYC).", "G₀W₀@HSE06 quasiparticle energies with their ground state, 4 runs (4 atoms): from 10 s (4 k-points, 375 bands, 105 eV screening cutoff) to 44 s (128 k-points, 351 bands, 100 eV screening cutoff) on 16 vCPUs (AMD EPYC), summing to 88 s.", "G₀W₀@HSE06 quasiparticle energies with their ground state (4 atoms, 256 k-points, 351 bands, 100 eV screening cutoff): 2.1 min on 60 vCPUs (Intel Xeon).", "r²SCAN+rVV10 single point with band energies (4 atoms, 196 k-points, bands at 27 k-points): 12 s on 4 vCPUs (AMD EPYC).", "r²SCAN single point, 2 runs (4 atoms): 6 s (64 k-points) and 8 s (256 k-points) on 4 vCPUs (AMD EPYC).", "r²SCAN single point with band energies, 3 runs (4 atoms, 196 k-points): from 6 s (bands at 3 k-points) to 15 s (bands at 98 k-points) on 4 vCPUs (AMD EPYC), summing to 28 s.", "r²SCAN+SOC single point with band energies (4 atoms, 108 k-points, with a search for the band edges over many further k-points): 41 s on 4 vCPUs (AMD EPYC 7R43).", "Together these used 2.7 vCPU-hours."]}}